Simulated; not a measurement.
{"formula": "CdAs2", "space_group": "P4_12_12", "property": "refractive index and optical absorption", "method": {"name": "r²SCAN+rVV10 by independent particles, moved to HSE06's gap, without excitons, local fields, phonons or spin–orbit coupling", "program": "dft", "known_error": "In our tests on 54 crystals with direct gaps over 1.2 eV, it missed the refractive index measured below the gap by 3% on average, while Abbe numbers were about a quarter too high, and absorption near the edge was often only half the measured."}, "notes": ["The onsets share the error of HSE06's gap. In our tests on 150 semiconductors to which it gave 1 to 4 eV, HSE06 missed the measured gap by 0.3 eV on average, and was up to about 1 eV too narrow in ionic ones.", "The remaining notes are on the crystal's structure and ground state.", "The gap in r²SCAN+rVV10 is typically 20 to 30% too narrow, by our tests."], "caution": "The crystal's structure or ground state is in some doubt; see the notes after the results.", "values": {"refractive_index_at_long_wavelengths": 3.2, "electronic_permittivity": 10.2, "refractive_index_at_589_nm": 4.14, "refractive_index_at_589_nm_by_polarisation": {"across c": 4.22, "along c": 3.98}, "birefringence_at_long_wavelengths": 0.066, "birefringence_at_589_nm": 0.235, "abbe_number": null, "onset_of_direct_absorption_at_1_per_μm_eV": 1.67, "onset_above_band_gap_eV": 0.14, "onset_of_direct_absorption_at_10_per_μm_eV": 2.04, "direct_absorption_at_589_nm_per_μm": 15, "efficiency_of_an_ideal_solar_cell_0.5_μm_thick_by_direct_absorption_percent": 26.6}, "measured": ["Measured on CdAs2 (I4122): electronic permittivity 10 (high-frequency reflectivity).", "Measured on CdAs2 (I4122): size of the birefringence 0.36 (at 1300 nm, optically positive, infrared dispersion of the refractive indices)."], "structure": {"cell": {"a": 5.607, "c": 20.621}, "sites": [["Cd", "8b", 0.1271, 0.3559, 0.299], ["As", "8b", 0.0069, 0.0255, 0.1269], ["As", "8b", 0.1844, 0.7104, 0.0605]], "relaxed_in": "r²SCAN+rVV10", "starting_structure": "a guess, made by putting other elements into another crystal's structure, and relaxing or resizing it with learned potentials"}, "ground_state": {"method": "r²SCAN+rVV10", "program": "dft", "energy_above_hull_meV_per_atom": 22, "magnetic_order": "none"}, "notes_on_the_results": {"notes": ["Every transition is moved up by 0.41 eV, which makes the least direct gap 1.55 eV, as in HSE06. The band gap in HSE06 is 1.53 eV, and without phonons nothing is absorbed between the two.", "The transition across r²SCAN+rVV10's least direct gap, at M, is allowed: its Kane energy 2|p|²/m is 1.96 eV, as a mean over polarisations (0.00 across c and 5.9 along c). Several states lie at each end, and the Kane energy is summed over those at one end.", "Some polarisation reaches 1 per μm at 1.57 eV, and at 1.87 eV all of them do, a spread of 0.31 eV. By axis, it is first reached at 1.87 eV across c and 1.57 eV along c.", "Up to 9 eV, the mean ε₂, smoothed by 0.1 eV, has peaks of 12 at 3.0 eV, 12 at 4.2 eV and 11 at 5.9 eV.", "Light of 589 nm lies above the direct gap, so the index there is the real part of a complex one, which we haven't tested and which can change fast with the wavelength. The mean index doesn't rise from 656 nm to 486, where it is 3.98 and 3.82, so it has no Abbe number.", "Sunlight (AM1.5G) offers 28.0 mA/cm² above the band gap of 1.53 eV, of which a film 500 nm thick on a mirror, with no reflection at its front, absorbs 23.6. With only the radiative loss of a perfect absorber with that gap, a film's efficiency would be 26.6%.", "The remaining notes are on the crystal's structure and ground state.", "The crystal lies 22 meV per atom above another structure of this formula, one from the Materials Project in space group I4_122."]}, "run_times": {"this_property": ["HSE06 single point with band energies (24 atoms, 36 k-points, bands at 6 k-points): 78 s on 32 vCPUs (AMD EPYC).", "r²SCAN+rVV10 single point with independent-particle optics (24 atoms, 32 k-points, 16-point k-mesh for the optics, 316 bands, k·p interpolation between the k-points): 2.5 min on 4 vCPUs (AMD EPYC).", "r²SCAN+rVV10 single point with independent-particle optics (24 atoms, 32 k-points, 1 k-point for the optics, 37 empty bands): 87 s on 4 vCPUs (AMD EPYC).", "Together these used 57 vCPU-minutes."]}}